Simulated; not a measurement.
{"formula": "MnPt5Zn6", "space_group": "Cmmm", "property": "electric field gradients and quadrupole couplings", "method": {"name": "r²SCAN", "program": "dft", "known_error": "These runs use the DFT code's usual PAW data, as the ground state did."}, "notes": ["The gradients are for atoms at rest. Vzz is the tensor's principal value of largest size. A coupling is the size of eQVzz/h, for the isotope's tabulated quadrupole moment Q (Stone, IAEA, INDC(NDS)-0833, 2021). A site's number counts its element's sites in the structure's order.", "Spin–orbit coupling is left out, which can move the gradients at and beside Pt. In our tests it moved some heavy elements' by next to nothing, and Bi's in Bi₂Se₃ by over half.", "The gradients are those of the magnetic state, whose order, uneven filling of the orbitals or slight distortion can give a site a gradient or an asymmetry that the structure's symmetry forbids. Where it makes a site's atoms differ, the largest is given. An NQR line leaves out the hyperfine field of that order, which would split it.", "The remaining notes are on the crystal's structure and ground state.", "r²SCAN can give a metal moments that are too large, or that the real one lacks, and can choose the wrong order."], "caution": "Some of these results are doubtful; see the notes after them.", "values": {"sites": {"Mn": {"Vzz_1e21_V_per_m2": 6.29, "asymmetry": 0.04, "isotope": "55Mn", "quadrupole_coupling_size_MHz": 50.2, "highest_NQR_line_MHz": 15.0}, "Pt1": {"Vzz_1e21_V_per_m2": 16.1, "asymmetry": 0.17, "Vzz_axis": "along c"}, "Pt2": {"Vzz_1e21_V_per_m2": 11.9, "asymmetry": 0.37, "Vzz_axis": "along c"}, "Pt3": {"Vzz_1e21_V_per_m2": 19.1, "asymmetry": 0.13, "Vzz_axis": "along c"}, "Zn1": {"Vzz_1e21_V_per_m2": 2.6, "asymmetry": 0.82, "isotope": "67Zn", "quadrupole_coupling_size_MHz": 7.67, "highest_NQR_line_MHz": 2.09}, "Zn2": {"Vzz_1e21_V_per_m2": -2.27, "asymmetry": 0.63, "isotope": "67Zn", "quadrupole_coupling_size_MHz": 6.71, "highest_NQR_line_MHz": 1.89}}}, "structure": {"cell": {"a": 3.976, "b": 12.054, "c": 7.113}, "sites": [["Mn", "2a", 0, 0, 0], ["Pt", "2d", 0, 0, 0.5], ["Pt", "4i", 0, 0.342, 0], ["Pt", "4j", 0, 0.3328, 0.5], ["Zn", "4l", 0, 0.5, 0.2585], ["Zn", "8n", 0, 0.1701, 0.2511]], "relaxed_in": "r²SCAN", "starting_structure": "a calculated one from the Alexandria database"}, "ground_state": {"method": "r²SCAN", "program": "dft", "energy_above_hull_meV_per_atom": 24, "magnetic_order": "antiferromagnetic"}, "notes_on_the_results": {"notes": ["At Pt2, a coarser mesh of k-points changes the gradient by 5%.", "By Löwdin's projections in the DFT code, Pt1's d orbitals hold 9.29 electrons, and dxy + dx²−y² − (dxz + dyz)/2 − dz² is −0.04, with z along the axis of Vzz; Pt2's d orbitals hold 9.32 electrons, and dxy + dx²−y² − (dxz + dyz)/2 − dz² is −0.03, with z along the axis of Vzz; Pt3's d orbitals hold 9.30 electrons, and dxy + dx²−y² − (dxz + dyz)/2 − dz² is −0.09, with z along the axis of Vzz. These counts move charge from anions to cations, so they compare only between sites with like neighbours, and to about 0.03 electron. A positive imbalance makes Vzz more positive, but uneven p orbitals, which aren't counted, often outweigh it.", "The gradient at Pt1, Pt2 and Pt3 is what is left of large parts that cancel.", "At Mn, Zn1 and Zn2, a coarser mesh of k-points may change the gradient by up to a quarter, or by 0.04 × 10²¹ V/m² where it is small.", "We haven't compared a gradient at Pt1, Pt2 and Pt3 with measurement, so the known error doesn't cover it.", "Where the asymmetry is near 1, Vzz's sign and axis say little."]}, "run_times": {"this_property": ["r²SCAN single point with electric field gradients (24 atoms, 560 k-points, spin-polarised): 2.1 min on 16 vCPUs (Intel Xeon).", "r²SCAN single point with electric field gradients on a coarser k-mesh as a check (24 atoms, 270 k-points, spin-polarised): 63 s on 16 vCPUs (Intel Xeon).", "r²SCAN single point (24 atoms, 270 k-points, spin-polarised): 44 s on 16 vCPUs (AMD EPYC).", "Together these used 62 vCPU-minutes."]}}